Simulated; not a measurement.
{"formula": "Pt9CuSb2", "space_group": "P4/mmm", "property": "orbital make-up of the electronic states", "method": {"name": "r²SCAN, with Löwdin's projections of the states", "program": "our DFT code", "known_error": "In our tests on 61 crystals, our DFT code and VASP agreed within 0.05 eV on a centre and 1 point on a share nine times in ten, but another choice of orbitals often changes a share by 10 to 60% of itself, and typically moves a centre by 0.1 eV, or by 0.3 for an early metal's d and 0.7 for a metal's p."}, "notes": ["Our DFT code projects the states on free atoms' orbitals, made orthogonal by Löwdin's method, and our own script averages over energy, so counts and shares are approximate.", "A shell's centre is the mean energy of the middle 80% of its filled states, over all its element's atoms, and its marks are the means around their 10% and 90% points. Its count includes its share of the bonds, so a formally empty shell has one too.", "Energies are from the Fermi level, and states are counted down to −12 eV, or −17 for Sb 5s and Sb 5p. A shell may have gaps between its marks, so its centre is a mean and needn't be a level. Weight in a distant band can pull a mark far out, and the centre too.", "Densities of states are of both spins, and are converged to about 5%, except beside narrow peaks and in dips. Those at the Fermi level are averaged over about 0.1 eV, so beside a steep edge they take in its tail.", "The rest of the states lies in shells that aren't named, such as most elements' outer s, or in no orbital, as between the atoms. Most metals' empty p shells aren't projected on, so their neighbours' counts and shares take in part of that weight.", "These states are calculated without spin–orbit coupling, which would split Pt 5d and Sb 5p."], "structure": {"cell": {"a": 3.989, "c": 11.984}, "sites": [["Pt", "1a", 0, 0, 0], ["Pt", "2e", 0, 0.5, 0.5], ["Pt", "2g", 0, 0, 0.3349], ["Pt", "4i", 0, 0.5, 0.156], ["Cu", "1c", 0.5, 0.5, 0], ["Sb", "2h", 0.5, 0.5, 0.3151]], "relaxed_in": "r²SCAN", "starting_structure": "a calculated one from the Alexandria database"}, "values": {"filled_shells": {"Pt 5d": {"electrons_per_atom": 9.0, "centre_eV": -3.47, "lower_mark_eV": -6.0, "upper_mark_eV": -1.0}, "Cu 3d": {"electrons_per_atom": 9.8, "centre_eV": -1.97, "lower_mark_eV": -3.7, "upper_mark_eV": -0.8}, "Sb 5s": {"electrons_per_atom": 1.7, "centre_eV": -10.25, "lower_mark_eV": -12.5, "upper_mark_eV": -1.6}, "Sb 5p": {"electrons_per_atom": 3.0, "centre_eV": -5.92, "lower_mark_eV": -8.1, "upper_mark_eV": -2.2}}, "states_at_the_fermi_level_per_eV_per_atom": 0.5, "mean_states_per_eV_per_atom_in_ranges_from_the_fermi_level": {"−1.5 to 0 eV": 0.98, "−0.3 to 0 eV": 0.6, "0 to 0.3 eV": 0.4, "0 to 1.5 eV": 0.47}, "shares_at_the_fermi_level_percent": {"Pt 5d": 90, "Sb 5p": 3, "Cu 3d": 2, "the rest": 5}, "states_at_the_fermi_level_per_eV_per_atom_of_its_element": {"Pt 5d": 0.6, "Cu 3d": 0.14, "Sb 5s": 0.007, "Sb 5p": 0.085}}, "ground_state": {"method": "r²SCAN", "program": "our DFT code", "energy_above_hull_meV_per_atom": 48, "magnetic_order": "none"}, "notes_on_the_results": {"notes": ["Within 1.5 eV of the Fermi level the density of states, per eV and atom and averaged over about 0.1 eV, is highest (1.64) at −1.00 eV. Within 1.5 eV of the Fermi level it is lowest (0.22) at +0.35 eV."]}, "run_times": {"this_property": ["Our DFT code, r²SCAN single point with density of states (12 atoms, 243 k-points, 1,734-point k-mesh for the density of states): 27 s on 16 vCPUs (AMD EPYC)."]}}